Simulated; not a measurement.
{"formula": "PdSbO4", "space_group": "P2/c", "property": "magnetic ground state among collinear orders", "method": {"name": "r²SCAN", "program": "dft", "known_error": "On insulators without a U in our tests, it told rightly whether a magnet has a net moment or is an antiferromagnet in 124 of 135, missed measured ordered moments by 0.4 μB on average, and gave an order to 9 of 22 that really have none. Its competing phases and elements may have used any of our builds. Put on one zero, their energies agreed within 0.13 meV per atom in nine of ten, but about one magnetic run in fifty ended in another state."}, "notes": ["The moments are spins alone, and a site's is that within a sphere whose radius is about 0.4 of its atom's shortest bond.", "A label such as O1 counts that element's sites, in the structure's order.", "The values with spin–orbit coupling rest on a further run, with no atom moved and the spins started along c. All the others leave it out."], "caution": "Some of these results are doubtful; see the notes after them.", "values": {"magnetic_order": "antiferromagnetic", "kind_of_order_is_decided_in_this_method": true, "net_moment_μB_per_formula_unit": 0.0, "site_moments_μB": {"Pd": [0.55, -0.55], "O1": [0.05, -0.05], "O2": [0.04, -0.04]}, "with_spin_orbit": {"sizes_of_spin_moments_μB": {"Pd": 0.54}}, "without_it_on_the_same_k_points": {"sizes_of_spin_moments_μB": {"Pd": 0.55}}, "list_of_orders": [{"order": "spins opposed in none of the Pd–Pd pairs at 3.13 Å, all at 4.64 Å and all at 4.76 Å", "energy_meV_per_magnetic_atom": -19.5}, {"order": "the ground state's order (spins opposed in none of the Pd–Pd pairs at 3.13 Å, all at 4.64 Å and none at 4.76 Å)", "energy_meV_per_magnetic_atom": -18.9}, {"order": "spins opposed in half of the Pd–Pd pairs at 3.13 Å, all at 4.64 Å and half at 4.76 Å", "energy_meV_per_magnetic_atom": -13.4}, {"order": "spins opposed in none of the Pd–Pd pairs at 3.13 Å, none at 4.64 Å and all at 4.76 Å", "energy_meV_per_magnetic_atom": -11.9}, {"order": "spins opposed in all of the Pd–Pd pairs at 3.13 Å, all at 4.64 Å and none at 4.76 Å", "energy_meV_per_magnetic_atom": -2.5}, {"order": "parallel spins", "energy_meV_per_magnetic_atom": 0}]}, "structure": {"cell": {"a": 4.647, "b": 5.758, "c": 5.177, "beta": 93.55}, "sites": [["Pd", "2e", 0, 0.1539, 0.25], ["Sb", "2f", 0.5, 0.6548, 0.25], ["O", "4g", 0.2386, 0.114, 0.5818], ["O", "4g", 0.2758, 0.3941, 0.0641]], "relaxed_in": "r²SCAN", "starting_structure": "a calculated one from the Open Quantum Materials Database"}, "ground_state": {"method": "r²SCAN", "program": "dft", "energy_above_hull_meV_per_atom": 43}, "notes_on_the_results": {"notes": ["By their coarse meshes of k-points, the list's energies can be several meV off.", "The crystal lies 43 meV per atom above another structure of this formula, one from OQMD in space group I4_1md.", "Spins are parallel out to 3.14 Å, and opposed in all of the Pd–Pd pairs at 4.65 Å and in none at 4.75 Å. The spins form alternating (100) layers, 4.6 Å apart.", "This is the lowest state found from 13 collinear starts. The list's distances and energies, per Pd, are from rougher runs with fewer k-points, on the structure relaxed from parallel spins. With the two compared states relaxed and with the full k-points, this state lies 21 meV per Pd below parallel spins. The order that is lowest in the list has no final run to set against this one, so the pattern of the opposed spins is in doubt. The list leaves out further states, from −3.7 up.", "Without a U, the gap in r²SCAN of a compound with moments on an open d shell can be several times too narrow."]}}